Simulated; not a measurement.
{"property": "formation energy and charge levels of a defect in a 2D semiconductor or insulator", "host": "monolayer WS₂ (2H) under 2% biaxial tension", "formula": "WS2", "defect": "an adatom of Cl", "symbol": "Cl_ad", "series": ["Adatoms on monolayer WS₂ under 2% biaxial tension, with what is put in changing", "Cl_ad in monolayer WS₂, with the biaxial strain changing"], "method": "Plane-wave PAW DFT in our DFT code, on a free-standing monolayer that repeats only in its plane, with no symmetry and no vibrations. r²SCAN+rVV10 made 78 rough relaxations in a cell of 48 sites at one k-point, from different sites, remade bonds, random moves and net spins, and from the lowest neutral shapes among 120 relaxations in the learned potential PET-MAD and in another. r²SCAN+rVV10 relaxed the lowest few at each charge in the main cell of 108 sites at Γ, and HSE06, which has no dispersion here, relaxed the lowest few of those, and each charge's shape at the next. r²SCAN+rVV10 also tried HSE06's lowest. rev-vdW-DF2 relaxed only r²SCAN+rVV10's lowest, or failing that HSE06's. Each of these three functionals has its own lattice, which is strained and held. Forces were brought under 0.025 eV/Å. The charges from −2 to +2 were tried. The screened hybrid is a single point on HSE06's structure. It is r²SCAN with a share of exact exchange that follows the sheet's calculated screening, from 6% at short range to 100% at long range. Spin–orbit coupling is only in the values that name it, which are single points with any moment along the normal. Each listed charge's lowest state in the main cell was tested by our DFT code's search for lower electronic states. A charged cell is corrected to a lone defect by our own form of the dielectric-slab correction (after Komsa and others, Phys. Rev. X 4, 031044), with r²SCAN+rVV10's static polarisabilities and the far atoms' potentials.", "lab_check_and_known_error": "This kind missed its lab check for levels, sites and ionisation energies, and passed it for the type of doping. The levels were measured by tunnelling in Mo and W dichalcogenides on substrates, while these sheets are free, and are themselves uncertain by 0.1 to 0.35 eV. With spin–orbit shifts added, HSE06's one-electron levels missed 21 measured depths by 0.30 eV on average (14% of the gap, against a mark of 10%), mostly by being shallower, and ordered 87% of clearly different pairs rightly. Its charge transition levels missed 12 by 0.29 eV (15%), the screened hybrid's by 0.27 (14%), and both ordered only 55% rightly. HSE06 had the measured type of doping in 24 of 26 cases, and the site, shape or spin in 10 of 14, some of them measured on thicker crystals, and two hosts' ionisation energies missed by 3% on average. Before doubtful measurements were set aside those were 25 of 29, 10 of 15 and, for three hosts, 6%. No formation energy was checked against a measurement. In r²SCAN+rVV10, and mostly in Mo and W dichalcogenides, a cell about twice as large moved formation energies and levels by 0.02 eV on average (under 1% of the mean energy or gap), though a shallow carrier's can move by 0.2. In that functional VASP repeated 49 formation energies to 0.02 eV on average (0.7% of their mean size), and 99 levels to under 0.01 eV (0.3% of the gap). In 59 cases from across this kind, a search with three times the starts found an HSE06 state that was over 0.1 eV lower (4% of a typical gap) at 10 of 195 charges, by up to 0.85 eV, though at none in a Mo or W dichalcogenide.", "definitions": "A defect counts as named while its guests stay near their sites and no other atom leaves its own by most of a bond. Other defects of the same atoms, such as swaps, weren't searched in full. Charge transition levels are thermodynamic, between the lowest shapes and spins found at each charge, and include the weakly screened energy of charging a sheet in vacuum. Of the band gaps, only the screened hybrid's and G₀W₀'s have that energy too, so a level just beyond another method's edge (a negative depth) can be inside a free sheet's gap. The screened hybrid's depths can be a few tenths of an eV too large, as its gap is mostly wider than G₀W₀'s and lacks spin–orbit coupling. A substrate or a dielectric would narrow the gap, and make donors and acceptors shallower. A carrier spreads over the cell if its mean weight on the outer half of the atoms is over 60% of that on all. A charge that is only such a carrier isn't counted, and a method that doesn't hold a charge has no value for its levels. A defect that is positive at mid-gap acts as a donor, and one that is negative as an acceptor, while a neutral one may still be a deep trap. There two charges are given where a level lies within 0.1 eV, and a neutral defect's spread carrier counts as given up. The screening length is 2π times the in-plane polarisability. One-electron levels are Kohn–Sham eigenvalues above that method's valence band, aligned by the far atoms with no charge correction. They're among the ten bands on either side of the last filled one, less those that spread over the cell. Without spin or spin–orbit coupling each holds two electrons. HSE06's solid reservoirs have r²SCAN+rVV10's cells, which are scaled to its own minimum unless they hold layers, chains or molecules. In a limit that is rich in one of the host's elements, the monolayer sets the other's, and no further compound is considered. A method in which the monolayer is unstable against its elements has no such limits. Heights count from the bent sheet, and nearest atoms are in Å from the defect's middle, with z along the normal. Moments are Hirshfeld's. A small v is a vacancy.", "notes": ["At the charge +2, r²SCAN+rVV10 didn't hold a further hole at the defect.", "At the charge -2, r²SCAN+rVV10 didn't hold a further electron at the defect."], "host_values": {"lattice_constants_Å": {"HSE06": [3.222], "r²SCAN+rVV10": [3.233], "rev-vdW-DF2": [3.237]}, "bonds_in_HSE06_Å": {"W–S": [2.41]}, "band_gap_eV": {"HSE06": 1.87, "screened hybrid": 2.42, "r²SCAN+rVV10": 1.47, "rev-vdW-DF2": 1.45, "r²SCAN+rVV10 with spin–orbit coupling": 1.43}, "valence_band_from_the_vacuum_eV": {"HSE06": -6.02, "screened hybrid": -6.32, "r²SCAN+rVV10": -5.82, "rev-vdW-DF2": -5.87, "r²SCAN+rVV10 with spin–orbit coupling": -5.79}, "static_screening_length_in_r²SCAN+rVV10_Å": 39.2, "formation_energy_eV_per_formula_unit": {"HSE06": -2.7, "r²SCAN+rVV10": -2.51, "rev-vdW-DF2": -2.45}}, "formation_energy_when_neutral_eV": {"from Cl₂ gas": {"HSE06": 0.79, "r²SCAN+rVV10": 0.48, "rev-vdW-DF2": 0.46}}, "energy_released_as_the_free_neutral_atom_joins_the_sheet_eV": {"HSE06": 0.52, "r²SCAN+rVV10": 0.83, "rev-vdW-DF2": 0.96}, "charge_with_the_Fermi_level_at_mid_gap": {"HSE06": "0", "screened hybrid": "0", "r²SCAN+rVV10": "0", "rev-vdW-DF2": "0"}, "charges_stable_within_the_gap": {"HSE06": [1, 0, -1], "screened hybrid": [1, 0, -1]}, "charge_transition_levels": [{"transition": "(+1/0)", "from_the_vacuum_eV": {"HSE06": -5.84, "screened hybrid": -5.89, "r²SCAN+rVV10": -5.86, "rev-vdW-DF2": -5.94, "r²SCAN+rVV10 with spin–orbit coupling": -5.86}, "above_the_valence_band_eV": {"HSE06": 0.19, "screened hybrid": 0.43, "r²SCAN+rVV10": -0.05, "rev-vdW-DF2": -0.07, "r²SCAN+rVV10 with spin–orbit coupling": -0.07}, "below_the_conduction_band_eV": {"HSE06": 1.69, "screened hybrid": 1.99, "r²SCAN+rVV10": 1.52, "rev-vdW-DF2": 1.52, "r²SCAN+rVV10 with spin–orbit coupling": 1.49}}, {"transition": "(0/-1)", "from_the_vacuum_eV": {"HSE06": -4.78, "screened hybrid": -4.83, "r²SCAN+rVV10": -4.86, "rev-vdW-DF2": -4.99, "r²SCAN+rVV10 with spin–orbit coupling": -4.86}, "above_the_valence_band_eV": {"HSE06": 1.25, "screened hybrid": 1.49, "r²SCAN+rVV10": 0.96, "rev-vdW-DF2": 0.88, "r²SCAN+rVV10 with spin–orbit coupling": 0.94}, "below_the_conduction_band_eV": {"HSE06": 0.63, "screened hybrid": 0.93, "r²SCAN+rVV10": 0.51, "rev-vdW-DF2": 0.57, "r²SCAN+rVV10 with spin–orbit coupling": 0.49}}], "agreement_of_the_methods": "HSE06, r²SCAN+rVV10 and rev-vdW-DF2 agree on the sign of the formation energy from the elements, and span 0.33 eV, or 42% of the largest. HSE06, screened hybrid, r²SCAN+rVV10 and rev-vdW-DF2 agree on its charge at mid-gap. From the vacuum, the 4 functionals' (+1/0) levels span 0.10 eV, or 5% of HSE06's gap. From the vacuum, the 4 functionals' (0/-1) levels span 0.21 eV, or 11% of HSE06's gap.", "states": [{"charge": 1, "method": "HSE06", "net_spin_μB": 0, "structure": "One Cl lies 1.88 Å beyond the sheet's outer plane of atoms, in line with a site of S along the normal, with 1 S at 2.01 Å.", "Bader_charges_e": ["Cl -0.15"], "one_electron_levels_in_the_gap_eV": {"HSE06": ["1.44: empty, 44% on S, 29% on W, 27% on Cl"], "r²SCAN+rVV10 with spin–orbit coupling": ["0.83 (×2): empty"]}, "charge_correction_eV": 0.8, "nearest_atoms": ["Cl 0.00 0.00 3.42", "S 0.00 0.00 1.41", "S -1.62 2.82 1.55", "S 3.25 0.00 1.55", "S 1.62 2.82 1.55", "S -3.25 0.00 1.55", "S -1.63 -2.82 1.55", "S 1.63 -2.82 1.55"]}, {"charge": 0, "method": "HSE06", "net_spin_μB": 1, "structure": "One Cl lies 2.45 Å beyond the sheet's outer plane of atoms, in line with a site of S along the normal, with 1 S at 2.49 Å.", "largest_moments_μB": ["Cl 0.56", "S 0.20"], "Bader_charges_e": ["Cl -0.31"], "one_electron_levels_in_the_gap_eV": {"HSE06": ["1.24: down, empty, 48% on Cl, 32% on S, 21% on W"], "r²SCAN+rVV10 with spin–orbit coupling": ["0.08: filled", "0.77: empty"]}, "nearest_atoms": ["Cl 0.00 0.00 3.99", "S 0.00 -0.02 1.50", "S -1.61 2.77 1.54", "S 1.62 2.77 1.54", "S -3.22 -0.02 1.54", "S 3.23 -0.02 1.54", "S -1.61 -2.82 1.54", "S 1.62 -2.82 1.54"]}, {"charge": -1, "method": "HSE06", "net_spin_μB": 0, "structure": "One Cl lies 2.45 Å beyond the sheet's outer plane of atoms, in a hollow, with 3 S at 3.07 Å. No covalent bond's length joins the Cl to the sheet.", "Bader_charges_e": ["Cl -0.74"], "one_electron_levels_in_the_gap_eV": {"HSE06": ["0.53 (×2): filled, 89% on Cl, 7% on S", "0.64: filled, 69% on Cl, 17% on S, 14% on W"], "r²SCAN+rVV10 with spin–orbit coupling": ["0.52 (×2): filled", "0.63 (×4): filled"]}, "charge_correction_eV": 1.02, "nearest_atoms": ["Cl 0.00 0.00 4.00", "S 1.60 0.92 1.56", "S -1.61 0.92 1.56", "S 0.00 -1.86 1.56", "W 0.00 1.85 0.01", "W 1.60 -0.93 0.01", "W -1.61 -0.93 0.01", "S 0.00 3.71 1.54", "S 3.21 -1.86 1.54", "S -3.22 -1.86 1.54"], "next_states_found": [{"higher_by_eV": {"HSE06": 0.13}, "net_spin_μB": 0, "structure": "One Cl lies 2.60 Å beyond the sheet's outer plane of atoms, in line with a site of W along the normal, with 3 S at 3.18 Å and 1 W at 4.14 Å. No covalent bond's length joins the Cl to the sheet."}]}], "run_times": ["r²SCAN+rVV10 single point in our DFT code (48 atoms): 14 s on 4 vCPUs (AMD EPYC).", "r²SCAN+rVV10 rough relaxations of the search, up to eight in turn, in our DFT code, 17 runs (49 atoms): 58 to 6,255 s each on 4 vCPUs (AMD EPYC 9755).", "relaxations with a learned potential, and not DFT (49 atoms): 2 s on one shared H100.", "relaxations with the learned potential PET-MAD, and not DFT (49 atoms): 98 s on 16 vCPUs (AMD EPYC).", "r²SCAN+rVV10 single point in our DFT code, 5 runs (108 to 109 atoms): 24 to 120 s each on 16 vCPUs (AMD EPYC, AMD EPYC 9755, Intel Xeon 6975P-C, Intel Xeon Platinum 8488C).", "r²SCAN+rVV10 relaxation in our DFT code, 8 runs (109 atoms): 63 to 8,464 s each on 16 vCPUs (AMD EPYC 9755, Intel Xeon 6975P-C).", "HSE06 single point in our DFT code (108 atoms): 12 s on one H200.", "HSE06 relaxation in our DFT code, 8 runs (109 atoms): 12 to 43 s each on one H100.", "HSE06 search for a lower electronic state in our DFT code, 3 runs (109 atoms): 26 to 43 s each on one H100.", "r²SCAN+rVV10 search for a lower electronic state in our DFT code, 3 runs (109 atoms): 225 to 481 s each on 16 vCPUs (AMD EPYC 9755, Intel Xeon 6975P-C).", "screened hybrid single point in our DFT code (108 atoms): 218 s on 32 vCPUs (AMD EPYC).", "screened hybrid single point with a search for a lower electronic state in our DFT code, 3 runs (109 atoms): 34 to 64 s each on one H100.", "rev-vdW-DF2 single point in our DFT code (108 atoms): 20 s on 16 vCPUs (AMD EPYC).", "rev-vdW-DF2 relaxation with a search for a lower electronic state in our DFT code, 3 runs (109 atoms): 72 to 222 s each on 16 vCPUs (Intel Xeon 6975P-C, Intel Xeon Platinum 8488C).", "r²SCAN+rVV10 spin–orbit single point in our DFT code (108 atoms): 127 s on 32 vCPUs (Intel Xeon).", "r²SCAN+rVV10 spin–orbit single point with a search for a lower electronic state in our DFT code, 3 runs (109 atoms): 17 to 28 s each on one H100."]}